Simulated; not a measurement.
{"series": "Se on S in 2H-MoS₂", "what_changes": "the dopant's concentration, and with it the shape of its ordered array", "about": "These values are gathered from the members' own records, and the series may have further members that aren't given here. A pair of members is compared in the methods that have both. The methods disagree on it if two put it in opposite orders, each by more than any stated margin, and it's otherwise too close to tell if one is within that margin. Signs are counted likewise. A percentage is null where the mean size is within the margin. Agreement between methods doesn't show that they're right.", "quantities": [{"quantity": "free electrons for each dopant, with holes negative", "methods_and_checks": ["Plane-wave PAW calculations in VASP 6.6.1 (our patched build) of ordered supercells with the undoped lattice, on r²SCAN's structures (with rVV10 in a layered host), with no spin–orbit coupling. Our own script unfolds their bands onto the host's."], "members": [{"member": "1% of the S sites (3.7×10²⁰ cm⁻³)", "note": "In TASK other states lie between the host's edges, so the cell's own gap is narrower. In TASK the undoped host has a valley further into the gap than the edge that is followed.", "r²SCAN": 0.0, "TASK": 0.0, "LAK": 0.0}, {"member": "2.08% of the S sites (7.7×10²⁰ cm⁻³)", "note": "In TASK a band edge isn't well defined. In TASK the undoped host has a valley further into the gap than the edge that is followed.", "HSE06": 0.0, "r²SCAN": 0.0, "TASK": 0.0, "LAK": 0.0}, {"member": "6.25% of the S sites (2.3×10²¹ cm⁻³)", "note": "In TASK other states lie between the host's edges, so the cell's own gap is narrower. In TASK the undoped host has a valley further into the gap than the edge that is followed.", "HSE06": 0.0, "r²SCAN": 0.0, "TASK": 0.0, "LAK": 0.0}], "agreement": {"margin": 0.15, "all methods": {"on_each_member's_sign": {"agree": 0, "disagree": 0, "too_close_to_tell": 3}, "on_each_pair's_order": {"agree": 0, "disagree": 0, "too_close_to_tell": 3}}, "TASK against r²SCAN": {"on_each_member's_sign": {"agree": 0, "disagree": 0, "too_close_to_tell": 3}, "on_each_pair's_order": {"agree": 0, "disagree": 0, "too_close_to_tell": 3}, "mean_difference": 0.0, "mean_absolute_difference_as_percent_of_the_mean_size": null, "mean_absolute_difference_in_changes_between_members_as_percent_of_their_mean_size": null}, "LAK against r²SCAN": {"on_each_member's_sign": {"agree": 0, "disagree": 0, "too_close_to_tell": 3}, "on_each_pair's_order": {"agree": 0, "disagree": 0, "too_close_to_tell": 3}, "mean_difference": 0.0, "mean_absolute_difference_as_percent_of_the_mean_size": null, "mean_absolute_difference_in_changes_between_members_as_percent_of_their_mean_size": null}, "HSE06 against r²SCAN": {"on_each_member's_sign": {"agree": 0, "disagree": 0, "too_close_to_tell": 2}, "on_each_pair's_order": {"agree": 0, "disagree": 0, "too_close_to_tell": 1}, "mean_difference": 0.0, "mean_absolute_difference_as_percent_of_the_mean_size": null, "mean_absolute_difference_in_changes_between_members_as_percent_of_their_mean_size": null}}}, {"quantity": "the gap between the cell's own filled and empty bands, at the undoped lattice, in eV", "methods_and_checks": ["Plane-wave PAW calculations in VASP 6.6.1 (our patched build) of ordered supercells with the undoped lattice, on r²SCAN's structures (with rVV10 in a layered host), with no spin–orbit coupling. Our own script unfolds their bands onto the host's. It's over the k-points that were run, and counts the dopant's own bands. It's negative where they overlap, and isn't given where the carriers are clearly free or a band is partly filled."], "members": [{"member": "1% of the S sites (3.7×10²⁰ cm⁻³)", "note": "In TASK other states lie between the host's edges, so the cell's own gap is narrower. In TASK the undoped host has a valley further into the gap than the edge that is followed.", "r²SCAN": 1.026, "TASK": 1.146, "LAK": 1.077}, {"member": "2.08% of the S sites (7.7×10²⁰ cm⁻³)", "note": "In TASK a band edge isn't well defined. In TASK the undoped host has a valley further into the gap than the edge that is followed.", "HSE06": 1.474, "r²SCAN": 1.019, "TASK": 1.138, "LAK": 1.071}, {"member": "6.25% of the S sites (2.3×10²¹ cm⁻³)", "note": "In TASK other states lie between the host's edges, so the cell's own gap is narrower. In TASK the undoped host has a valley further into the gap than the edge that is followed.", "HSE06": 1.446, "r²SCAN": 0.996, "TASK": 1.108, "LAK": 1.052}], "agreement": {"margin": 0.01, "all methods": {"on_each_member's_sign": {"agree": 3, "disagree": 0}, "on_each_pair's_order": {"agree": 2, "disagree": 0, "too_close_to_tell": 1}}, "TASK against r²SCAN": {"on_each_member's_sign": {"agree": 3, "disagree": 0}, "on_each_pair's_order": {"agree": 2, "disagree": 0, "too_close_to_tell": 1}, "mean_difference": 0.117, "mean_absolute_difference_as_percent_of_the_mean_size": 11.5, "mean_absolute_difference_in_changes_between_members_as_percent_of_their_mean_size": 26.7}, "LAK against r²SCAN": {"on_each_member's_sign": {"agree": 3, "disagree": 0}, "on_each_pair's_order": {"agree": 2, "disagree": 0, "too_close_to_tell": 1}, "mean_difference": 0.053, "mean_absolute_difference_as_percent_of_the_mean_size": 5.2, "mean_absolute_difference_in_changes_between_members_as_percent_of_their_mean_size": 16.7}, "HSE06 against r²SCAN": {"on_each_member's_sign": {"agree": 2, "disagree": 0}, "on_each_pair's_order": {"agree": 1, "disagree": 0}, "mean_difference": 0.453, "mean_absolute_difference_as_percent_of_the_mean_size": 44.9, "mean_absolute_difference_in_changes_between_members_as_percent_of_their_mean_size": 21.7}}}, {"quantity": "the change in the gap between the host's band edges, at the undoped lattice, in eV", "methods_and_checks": ["Plane-wave PAW calculations in VASP 6.6.1 (our patched build) of ordered supercells with the undoped lattice, on r²SCAN's structures (with rVV10 in a layered host), with no spin–orbit coupling. Our own script unfolds their bands onto the host's. None of these functionals has the carriers' dynamical screening, which narrows a real doped crystal's gap, and only the hybrid has part of their exchange. The gap's narrowing by carriers missed our check: for Si in β-Ga₂O₃ and Zn in GaAs, HSE06 gave only about 12% of that inferred from measurements, and the meta-GGAs about 5%. It missed our check on the differences between one host's dopants. The array's shape matters. For 147 dopants in two shapes of cell, scaled to one concentration, r²SCAN's change of gap differed by a median of 0.012 eV (28% of it), and for one in ten by over 0.04 eV, or more than its own size. The edges are the host's own, at Γ and at 0.53 of the way from Γ to K, and each is the mean of any states that the dopant splits, at one k-point of the cell. Its own states, a split-off one or another valley may lie further into the gap."], "members": [{"member": "1% of the S sites (3.7×10²⁰ cm⁻³)", "note": "In TASK other states lie between the host's edges, so the cell's own gap is narrower. In TASK the undoped host has a valley further into the gap than the edge that is followed.", "r²SCAN": -0.004, "TASK": -0.004, "LAK": -0.003}, {"member": "2.08% of the S sites (7.7×10²⁰ cm⁻³)", "note": "In TASK a band edge isn't well defined. In TASK the undoped host has a valley further into the gap than the edge that is followed.", "HSE06": -0.012, "r²SCAN": -0.009, "LAK": -0.008}, {"member": "6.25% of the S sites (2.3×10²¹ cm⁻³)", "note": "In TASK other states lie between the host's edges, so the cell's own gap is narrower. In TASK the undoped host has a valley further into the gap than the edge that is followed.", "HSE06": -0.033, "r²SCAN": -0.025, "TASK": -0.027, "LAK": -0.022}], "agreement": {"margin": 0.01, "all methods": {"on_each_member's_sign": {"agree": 1, "disagree": 0, "too_close_to_tell": 2}, "on_each_pair's_order": {"agree": 2, "disagree": 0, "too_close_to_tell": 1}}, "LAK against r²SCAN": {"on_each_member's_sign": {"agree": 1, "disagree": 0, "too_close_to_tell": 2}, "on_each_pair's_order": {"agree": 2, "disagree": 0, "too_close_to_tell": 1}, "mean_difference": 0.00167, "mean_absolute_difference_as_percent_of_the_mean_size": 13.2, "mean_absolute_difference_in_changes_between_members_as_percent_of_their_mean_size": 9.5}, "TASK against r²SCAN": {"on_each_member's_sign": {"agree": 1, "disagree": 0, "too_close_to_tell": 1}, "on_each_pair's_order": {"agree": 1, "disagree": 0}, "mean_difference": -0.001, "mean_absolute_difference_as_percent_of_the_mean_size": 6.9, "mean_absolute_difference_in_changes_between_members_as_percent_of_their_mean_size": 9.5}, "HSE06 against r²SCAN": {"on_each_member's_sign": {"agree": 1, "disagree": 0, "too_close_to_tell": 1}, "on_each_pair's_order": {"agree": 1, "disagree": 0}, "mean_difference": -0.0055, "mean_absolute_difference_as_percent_of_the_mean_size": 32.4, "mean_absolute_difference_in_changes_between_members_as_percent_of_their_mean_size": 31.2}}}, {"quantity": "the change in the gap once the lattice is free, in eV", "methods_and_checks": ["Plane-wave PAW calculations in VASP 6.6.1 (our patched build) of ordered supercells with the undoped lattice, on r²SCAN's structures (with rVV10 in a layered host), with no spin–orbit coupling. Our own script unfolds their bands onto the host's. None of these functionals has the carriers' dynamical screening, which narrows a real doped crystal's gap, and only the hybrid has part of their exchange. The gap's narrowing by carriers missed our check: for Si in β-Ga₂O₃ and Zn in GaAs, HSE06 gave only about 12% of that inferred from measurements, and the meta-GGAs about 5%. It missed our check on the differences between one host's dopants. The array's shape matters. For 147 dopants in two shapes of cell, scaled to one concentration, r²SCAN's change of gap differed by a median of 0.012 eV (28% of it), and for one in ten by over 0.04 eV, or more than its own size. The edges are the host's own, at Γ and at 0.53 of the way from Γ to K, and each is the mean of any states that the dopant splits, at one k-point of the cell. Its own states, a split-off one or another valley may lie further into the gap. To that is added the undoped host's change of gap, in r²SCAN+rVV10, under the strain that would free the doped cell."], "members": [{"member": "1% of the S sites (3.7×10²⁰ cm⁻³)", "note": "In TASK other states lie between the host's edges, so the cell's own gap is narrower. In TASK the undoped host has a valley further into the gap than the edge that is followed.", "r²SCAN": 0.0, "TASK": 0.0, "LAK": 0.001}, {"member": "2.08% of the S sites (7.7×10²⁰ cm⁻³)", "note": "In TASK a band edge isn't well defined. In TASK the undoped host has a valley further into the gap than the edge that is followed.", "HSE06": -0.004, "r²SCAN": 0.0, "LAK": 0.001}, {"member": "6.25% of the S sites (2.3×10²¹ cm⁻³)", "note": "In TASK other states lie between the host's edges, so the cell's own gap is narrower. In TASK the undoped host has a valley further into the gap than the edge that is followed.", "HSE06": -0.009, "r²SCAN": -0.001, "TASK": -0.003, "LAK": 0.002}], "agreement": {"margin": 0.01, "all methods": {"on_each_member's_sign": {"agree": 0, "disagree": 0, "too_close_to_tell": 3}, "on_each_pair's_order": {"agree": 0, "disagree": 0, "too_close_to_tell": 3}}, "LAK against r²SCAN": {"on_each_member's_sign": {"agree": 0, "disagree": 0, "too_close_to_tell": 3}, "on_each_pair's_order": {"agree": 0, "disagree": 0, "too_close_to_tell": 3}, "mean_difference": 0.00167, "mean_absolute_difference_as_percent_of_the_mean_size": null, "mean_absolute_difference_in_changes_between_members_as_percent_of_their_mean_size": null}, "TASK against r²SCAN": {"on_each_member's_sign": {"agree": 0, "disagree": 0, "too_close_to_tell": 2}, "on_each_pair's_order": {"agree": 0, "disagree": 0, "too_close_to_tell": 1}, "mean_difference": -0.001, "mean_absolute_difference_as_percent_of_the_mean_size": null, "mean_absolute_difference_in_changes_between_members_as_percent_of_their_mean_size": null}, "HSE06 against r²SCAN": {"on_each_member's_sign": {"agree": 0, "disagree": 0, "too_close_to_tell": 2}, "on_each_pair's_order": {"agree": 0, "disagree": 0, "too_close_to_tell": 1}, "mean_difference": -0.006, "mean_absolute_difference_as_percent_of_the_mean_size": null, "mean_absolute_difference_in_changes_between_members_as_percent_of_their_mean_size": null}}}, {"quantity": "the lattice's mean linear strain over the dopants' density, in Å³", "methods_and_checks": ["r²SCAN+rVV10 in VASP 6.6.1 (our patched build): the stress of an ordered supercell, relaxed at the undoped lattice, over the host's stiffness. Against measured lattices, for 17 dopants in Si, Ge, diamond, GaAs, GaSb and two oxides, the median error in the strain over the dopants' density was 0.25 Å³, or 9%, with every sign right, which passed our check. In those oxides, Nb's in SrTiO₃ was 1% too large, and Sn's in In₂O₃ 37% too small. It has no layered host."], "members": [{"member": "1% of the S sites (3.7×10²⁰ cm⁻³)", "note": "In TASK other states lie between the host's edges, so the cell's own gap is narrower. In TASK the undoped host has a valley further into the gap than the edge that is followed.", "r²SCAN+rVV10": 1.48}, {"member": "2.08% of the S sites (7.7×10²⁰ cm⁻³)", "note": "In TASK a band edge isn't well defined. In TASK the undoped host has a valley further into the gap than the edge that is followed.", "r²SCAN+rVV10": 1.49}, {"member": "6.25% of the S sites (2.3×10²¹ cm⁻³)", "note": "In TASK other states lie between the host's edges, so the cell's own gap is narrower. In TASK the undoped host has a valley further into the gap than the edge that is followed.", "r²SCAN+rVV10": 1.44}]}, {"quantity": "the strain across c over the dopants' density, in Å³", "methods_and_checks": ["r²SCAN+rVV10 in VASP 6.6.1 (our patched build): the stress of an ordered supercell, relaxed at the undoped lattice, over the host's stiffness. Against measured lattices, for 17 dopants in Si, Ge, diamond, GaAs, GaSb and two oxides, the median error in the strain over the dopants' density was 0.25 Å³, or 9%, with every sign right, which passed our check. In those oxides, Nb's in SrTiO₃ was 1% too large, and Sn's in In₂O₃ 37% too small. It has no layered host."], "members": [{"member": "1% of the S sites (3.7×10²⁰ cm⁻³)", "note": "In TASK other states lie between the host's edges, so the cell's own gap is narrower. In TASK the undoped host has a valley further into the gap than the edge that is followed.", "r²SCAN+rVV10": 1.03}, {"member": "2.08% of the S sites (7.7×10²⁰ cm⁻³)", "note": "In TASK a band edge isn't well defined. In TASK the undoped host has a valley further into the gap than the edge that is followed.", "r²SCAN+rVV10": 1.03}, {"member": "6.25% of the S sites (2.3×10²¹ cm⁻³)", "note": "In TASK other states lie between the host's edges, so the cell's own gap is narrower. In TASK the undoped host has a valley further into the gap than the edge that is followed.", "r²SCAN+rVV10": 1.02}]}, {"quantity": "the strain along c over the dopants' density, in Å³", "methods_and_checks": ["r²SCAN+rVV10 in VASP 6.6.1 (our patched build): the stress of an ordered supercell, relaxed at the undoped lattice, over the host's stiffness. Against measured lattices, for 17 dopants in Si, Ge, diamond, GaAs, GaSb and two oxides, the median error in the strain over the dopants' density was 0.25 Å³, or 9%, with every sign right, which passed our check. In those oxides, Nb's in SrTiO₃ was 1% too large, and Sn's in In₂O₃ 37% too small. It has no layered host."], "members": [{"member": "1% of the S sites (3.7×10²⁰ cm⁻³)", "note": "In TASK other states lie between the host's edges, so the cell's own gap is narrower. In TASK the undoped host has a valley further into the gap than the edge that is followed.", "r²SCAN+rVV10": 2.37}, {"member": "2.08% of the S sites (7.7×10²⁰ cm⁻³)", "note": "In TASK a band edge isn't well defined. In TASK the undoped host has a valley further into the gap than the edge that is followed.", "r²SCAN+rVV10": 2.41}, {"member": "6.25% of the S sites (2.3×10²¹ cm⁻³)", "note": "In TASK other states lie between the host's edges, so the cell's own gap is narrower. In TASK the undoped host has a valley further into the gap than the edge that is followed.", "r²SCAN+rVV10": 2.27}]}]}